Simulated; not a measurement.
{"formula": "BaGeSe3", "space_group": "C2/m", "property": "relaxed structure and formation energy", "method": {"name": "r²SCAN+rVV10", "program": "dft"}, "notes": ["A learned potential took the relaxation's first steps, and DFT finished it. No distortion of lower symmetry was looked for, except any that an order of spins or orbitals brings, so the crystal may be unstable against one.", "The hull is built from a list of measured and predicted phases of these elements, in the same method. Most of those were relaxed by a learned potential and then loosely by DFT, which in a few left the potential's cell as it was.", "A label such as Se1 counts that element's sites, in the structure's order.", "The formation energy is relative to bcc Ba, diamond Ge and trigonal Se.", "The gap in r²SCAN+rVV10 is typically 20 to 30% too narrow, by our tests."], "structure": {"cell": {"a": 11.574, "b": 9.648, "c": 5.242, "beta": 92.15}, "sites": [["Ba", "4i", 0.1864, 0, 0.7568], ["Ge", "4g", 0, 0.3323, 0], ["Se", "4i", 0.391, 0, 0.2316], ["Se", "8j", 0.1299, 0.2063, 0.2481]], "relaxed_in": "r²SCAN+rVV10", "before_relaxation": {"source": "a calculated one from the Alexandria database", "space_group": "C2/m", "cell": {"a": 12.076, "b": 9.723, "c": 5.344, "beta": 93.83}, "sites": [["Ba", "4i", 0.1932, 0, 0.7629], ["Ge", "4g", 0, 0.3313, 0], ["Se", "4i", 0.3963, 0, 0.229], ["Se", "8j", 0.133, 0.2073, 0.2443]]}}, "values": {"formation_energy_eV_per_atom": -1.176, "energy_above_hull_meV_per_atom": 46, "cohesive_energy_eV_per_atom": 4.05, "band_gap_eV": 1.6, "gap_is_direct": true, "least_direct_gap_eV": 1.6, "density_g_per_cm3": 5.07, "volume_Å3_per_atom": 29.25, "magnetic_order": "none", "dimensions_of_bonding": 3, "is_polar": false, "nearest_neighbours_Å": {"Ge–Se": 2.3, "Ba–Se": 3.34}, "neighbours": {"Ba": "10 Se (8 at 3.34 to 3.70 and 2 at 4.17 Å) and 4 Ge (2 at 4.09 and 2 at 4.13 Å) [3 more Se at 4.89 to 4.91 Å]", "Ge": "4 Se (2 at 2.30 and 2 at 2.41 Å) [GeSe₄ tetrahedron, angles 96 to 116°]", "Se1": "2 Ge at 2.41 Å (84° apart) and 2 Ba at 3.37 and 3.70 Å", "Se2": "1 Ge at 2.30 Å and 4 Ba (3 at 3.34 to 3.54 and 1 at 4.17 Å)"}, "shortest_distances_of_other_pairs_Å": {"Ge–Ge": 3.24}, "lowest_mixture_of_other_formulas": [{"formula": "Ba2GeSe4", "space_group": "P2_1/m", "share_of_atoms": 0.7, "formation_energy_eV_per_atom": -1.604, "structure_is_from": "the Materials Project"}, {"formula": "GeSe2", "space_group": "I-42d", "share_of_atoms": 0.3, "formation_energy_eV_per_atom": -0.301, "structure_is_from": "the Materials Project"}], "energy_above_that_mixture_meV_per_atom": 37}, "measured": ["Measured on BaGeSe3 (Pnnm): density 4.93 g/cm³ (single crystal, X-ray density, X-ray diffraction).", "Measured on BaSe3Ge (orthorhombic): density 4.98 g/cm³ (x-ray)."], "notes_on_the_results": {"notes": ["Through its 10 Se, Ba shares faces with 4 Ba, edges with 4 Ba and 4 Ge, and corners with 4 Ba and 4 Ge. Through its 4 Se, Ge shares edges with 4 Ba and 1 Ge, and corners with 4 Ba.", "The crystal lies 46 meV per atom above another structure of this formula, one built by analogy with a form of BaGeS₃, in space group P2_1/c. That structure has a formation energy of −1.222 eV per atom and 29.8 Å³ per atom, and is listed with 40 atoms in its primitive cell. On its own mesh of k-points, that structure's gap is 2.0 eV in r²SCAN+rVV10.", "No moments survive from a start with parallel spins.", "The band gap is direct, at Γ."], "on_the_method": {"known_error": "On compounds with a large volume per atom in our tests, it missed measured formation enthalpies by 0.06 eV per atom and volumes by 1.7% on average. Its competing phases and elements may have used any of our builds. Put on one zero, their energies agreed within 0.13 meV per atom in nine of ten, but about one magnetic run in fifty ended in another state."}}, "run_times": {"relaxation_and_ground_state": ["The learned potential PET-MAD, first guess at the structure, which DFT may not use (10 atoms): 12 s on 4 vCPUs (Intel Xeon).", "r²SCAN+rVV10 single point, 2 runs (10 atoms): 10 s (30 k-points, spin-polarised) and 15 s (128 k-points) on 4 vCPUs.", "r²SCAN+rVV10 relaxation (10 atoms, 30 k-points, 6 steps): 14 s on 16 vCPUs (Intel Xeon).", "r²SCAN+rVV10 single point with band energies (10 atoms, 30 k-points, bands at 90 k-points): 12 s on 16 vCPUs (Intel Xeon).", "r²SCAN+rVV10 single point with band energies (10 atoms, 30 k-points, bands at 5 k-points): 8 s on 4 vCPUs (Intel Xeon).", "Together these used 9.9 vCPU-minutes."]}}